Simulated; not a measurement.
{"formula": "SrHg2O2Cl2", "space_group": "P2_1/c", "property": "band gap", "method": {"name": "HSE06, without phonons or spin–orbit coupling, but for the values that name the coupling", "program": "dft", "known_error": "In our tests on 150 semiconductors to which it gave 1 to 4 eV, HSE06 missed the measured gap by 0.3 eV on average, and was up to about 1 eV too narrow in ionic ones."}, "notes": ["HSE06's band edges were sought on its k-mesh, at points where the ground state's bands lie at or near their edges, and where its own levels pointed to a narrower gap. So a place that symmetry doesn't fix is usually taken from those bands, and is only rough.", "The change that spin–orbit coupling makes to the gap is from HSE06 made self-consistent with it.", "Coordinates of k are in the reciprocal axes of the conventional cell."], "values": {"band_gap_eV": 3.08, "gap_type": "indirect", "valence_top_at": "near k = (0.5, 0.16, 0)", "conduction_bottom_at": "Γ", "least_direct_gap_eV": 3.14, "least_direct_gap_at": "Γ", "band_gap_with_spin_orbit_eV": 3.05, "least_direct_gap_with_spin_orbit_eV": 3.1}, "structure": {"cell": {"a": 8.297, "b": 7.104, "c": 11.599, "beta": 122.3}, "sites": [["Sr", "4e", 0.1525, 0.1236, 0.3754], ["Hg", "4e", 0.2331, 0.5628, 0.6054], ["Hg", "4e", 0.3968, 0.6695, 0.3657], ["O", "4e", 0.1521, 0.6826, 0.7289], ["O", "4e", 0.3268, 0.0768, 0.9975], ["Cl", "4e", 0.0925, 0.1776, 0.6273], ["Cl", "4e", 0.4572, 0.6028, 0.1136]], "relaxed_in": "r²SCAN", "starting_structure": "a calculated one from the Materials Project"}, "ground_state": {"method": "r²SCAN", "program": "dft", "energy_above_hull_meV_per_atom": 0, "band_gap_eV": 2.18, "band_gap_with_spin_orbit_eV": 2.15, "magnetic_order": "none"}, "run_times": {"this_property": ["HSE06 single point with band energies (28 atoms, 18 k-points, bands at 1 k-point): 3.0 min on 32 vCPUs (AMD EPYC).", "HSE06 single point with band energies (28 atoms, 8 k-points, bands at 1 k-point): 87 s on 16 vCPUs (AMD EPYC).", "HSE06+SOC single point with band energies (28 atoms, 8 k-points, bands at 1 k-point): 26 min on 32 vCPUs (AMD EPYC).", "Together these used 16 vCPU-hours."]}}